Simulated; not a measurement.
{"formula": "CaIn2SnCl6", "space_group": "R3", "property": "electric field gradients and quadrupole couplings", "method": {"name": "r²SCAN+rVV10", "program": "dft", "known_error": "In our tests on 74 crystals, 83 quadrupole couplings of various elements lay typically 10% from the measured ones, and within 25% four times in five, though small ones can be far off."}, "notes": ["The gradients are for atoms at rest. Vzz is the tensor's principal value of largest size. A coupling is the size of eQVzz/h, for the isotope's tabulated quadrupole moment Q (Stone, IAEA, INDC(NDS)-0833, 2021). A site's number counts its element's sites in the structure's order.", "Spin–orbit coupling is left out, which can move the gradients at and beside In and Sn. In our tests it moved some heavy elements' by next to nothing, and Bi's in Bi₂Se₃ by over half.", "The remaining notes are on the crystal's structure and ground state.", "The gap of a halide in r²SCAN+rVV10 is typically 25 to 35% too narrow, by our tests."], "values": {"sites": {"Ca": {"Vzz_1e21_V_per_m2": 0.6, "asymmetry": 0.0, "isotope": "43Ca", "quadrupole_coupling_size_MHz": 0.595, "highest_NQR_line_MHz": 0.128}, "In1": {"Vzz_1e21_V_per_m2": -3.26, "asymmetry": 0.0, "isotope": "115In", "quadrupole_coupling_size_MHz": 60.8, "highest_NQR_line_MHz": 10.1}, "In2": {"Vzz_1e21_V_per_m2": 1.44, "asymmetry": 0.0, "isotope": "115In", "quadrupole_coupling_size_MHz": 27.0, "highest_NQR_line_MHz": 4.49}, "Sn": {"Vzz_1e21_V_per_m2": 0.7, "asymmetry": 0.0}, "Cl1": {"Vzz_1e21_V_per_m2": 6.89, "asymmetry": 0.21, "Vzz_axis": "towards a neighbouring Sn", "isotope": "35Cl", "quadrupole_coupling_size_MHz": 13.6, "highest_NQR_line_MHz": 6.85}, "Cl2": {"Vzz_1e21_V_per_m2": 3.09, "asymmetry": 0.77, "Vzz_axis": "at 36° to its shortest bond (to Ca)", "isotope": "35Cl", "quadrupole_coupling_size_MHz": 6.1, "highest_NQR_line_MHz": 3.34}}}, "structure": {"cell": {"a": 7.736, "c": 17.038}, "sites": [["Ca", "3a", 0, 0, 0], ["In", "3a", 0, 0, 0.2366], ["In", "3a", 0, 0, 0.7373], ["Sn", "3a", 0, 0, 0.4959], ["Cl", "9b", 0.0222, 0.5907, 0.2631], ["Cl", "9b", 0.0521, 0.4234, 0.7716]], "relaxed_in": "r²SCAN+rVV10", "starting_structure": "a calculated one from the Alexandria database"}, "ground_state": {"method": "r²SCAN+rVV10", "program": "dft", "energy_above_hull_meV_per_atom": 73, "magnetic_order": "none"}, "notes_on_the_results": {"notes": ["By Löwdin's projections, Cl1's p orbital along the axis of Vzz holds 1.74 electrons, and the two across it 1.87 each on average; Cl2's p orbital along the axis of Vzz holds 1.78 electrons, and the two across it 1.84 each on average. These counts move charge from anions to cations, so they compare only between sites with like neighbours, and to about 0.03 electron. In our tests an imbalance of under 0.2 electron followed the gradient poorly."]}, "run_times": {"this_property": ["r²SCAN+rVV10 single point with electric field gradients (10 atoms, 5×5×5 k-mesh): 40 s on 4 vCPUs (Intel Xeon).", "r²SCAN+rVV10 single point (10 atoms, 5×5×5 k-mesh): 43 s on 4 vCPUs (Intel Xeon).", "Together these used 5.5 vCPU-minutes."]}}